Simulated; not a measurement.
{"formula": "SrCd(SeO3)2", "space_group": "P2_1/c", "property": "band gap", "method": {"name": "HSE06, without phonons or spin–orbit coupling, but for the values that name the coupling", "program": "dft", "known_error": "In our tests on crystals other than halides to which it gave 4 to 6 eV, HSE06 missed 14 measured band gaps by 0.4 eV on average, nearly always too narrow, and 28 edges of absorption by as much, either way."}, "notes": ["HSE06's band edges were sought on its k-mesh, at points where the ground state's bands lie at or near their edges, and where its own levels pointed to a narrower gap. So a place that symmetry doesn't fix is usually taken from those bands, and is only rough.", "Coordinates of k are in the reciprocal axes of the conventional cell."], "values": {"band_gap_eV": 5.75, "gap_type": "indirect", "valence_top_at": "zone-boundary point k = (0.5, 0.5, 0)", "conduction_bottom_at": "near k = (0.33, 0.08, −0.78)", "least_direct_gap_eV": 5.8, "least_direct_gap_at": "near k = (0.39, 0.02, 0.11)", "band_gap_with_spin_orbit_eV": 5.74}, "structure": {"cell": {"a": 4.513, "b": 15.142, "c": 10.441, "beta": 112.95}, "sites": [["Sr", "4e", 0.2095, 0.1167, 0.4686], ["Cd", "4e", 0.0303, 0.1484, 0.8001], ["Se", "4e", 0.1352, 0.7024, 0.4205], ["Se", "4e", 0.4479, 0.0064, 0.2235], ["O", "4e", 0.0672, 0.001, 0.218], ["O", "4e", 0.0807, 0.2041, 0.254], ["O", "4e", 0.157, 0.202, 0.0138], ["O", "4e", 0.2246, 0.6869, 0.9378], ["O", "4e", 0.3444, 0.534, 0.107], ["O", "4e", 0.4833, 0.1067, 0.7684]], "relaxed_in": "r²SCAN", "starting_structure": "a measured one from the Crystallography Open Database"}, "ground_state": {"method": "r²SCAN", "program": "dft", "energy_above_hull_meV_per_atom": 0, "band_gap_eV": 4.74, "magnetic_order": "none"}, "notes_on_the_results": {"notes": ["At their nearest, the two edges' k-points lie 0.29 Å⁻¹ apart.", "The gap with spin–orbit coupling is HSE06's, less the 0.01 eV that the coupling takes from the gap in r²SCAN on this structure."]}, "run_times": {"this_property": ["HSE06 single point with band energies (40 atoms, 8 k-points, bands at 7 k-points): 1.8 min on 32 vCPUs (Intel Xeon).", "r²SCAN+SOC single point with band energies (40 atoms, 16 k-points, with a search for the band edges over many further k-points): 75 s on 16 vCPUs (Intel Xeon).", "Together these used 77 vCPU-minutes.", "Of these, the runs added for a study of the band edges with spin–orbit coupling (methods run: r²SCAN+SOC) used 20 vCPU-minutes.", "A calculation may also rest on runs that weren't added for it."]}}